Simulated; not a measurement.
{"formula": "V2CoIr9", "space_group": "P4/mmm", "property": "orbital make-up of the electronic states", "method": {"name": "r²SCAN, with Löwdin's projections of the states", "program": "our DFT code", "known_error": "In our tests on 61 crystals, our DFT code and VASP agreed within 0.05 eV on a centre and 1 point on a share nine times in ten, but another choice of orbitals often changes a share by 10 to 60% of itself, and typically moves a centre by 0.1 eV, or by 0.3 for an early metal's d and 0.7 for a metal's p."}, "notes": ["Our DFT code projects the states on free atoms' orbitals, made orthogonal by Löwdin's method, and our own script averages over energy, so counts and shares are approximate.", "A shell's centre is the mean energy of the middle 80% of its filled states, over all its element's atoms, and its marks are the means around their 10% and 90% points. Its count includes its share of the bonds, so a formally empty shell has one too.", "Energies are from the Fermi level, and states are counted down to −12 eV, or −17 for V 3d. A shell may have gaps between its marks, so its centre is a mean and needn't be a level. Weight in a distant band can pull a mark far out, and the centre too.", "Densities of states are of both spins, and are converged to about 5%, except beside narrow peaks and in dips. Those at the Fermi level are averaged over about 0.1 eV, so beside a steep edge they take in its tail.", "The rest of the states lies in shells that aren't named, such as most elements' outer s, or in no orbital, as between the atoms. Most metals' empty p shells aren't projected on, so their neighbours' counts and shares take in part of that weight.", "These states are calculated without spin–orbit coupling, which would split Ir 5d.", "The remaining notes are on the crystal's structure and ground state.", "r²SCAN puts the magnetic metals Cr, Fe and Co too low in energy beside many of their compounds, so one that has been made can seem unstable, most of all where that element is among its competing phases.", "r²SCAN can give a metal moments that are too large, or that the real one lacks, and can choose the wrong order."], "values": {"filled_shells": {"V 3d": {"electrons_per_atom": 3.8, "centre_eV": -2.69, "lower_mark_eV": -6.0, "upper_mark_eV": -0.7}, "Co 3d": {"electrons_per_atom": 7.6, "centre_eV": -2.97, "lower_mark_eV": -5.4, "upper_mark_eV": -0.8}, "Ir 5d": {"electrons_per_atom": 7.9, "centre_eV": -3.71, "lower_mark_eV": -6.4, "upper_mark_eV": -0.9}}, "states_at_the_fermi_level_per_eV_per_atom": 0.62, "mean_states_per_eV_per_atom_in_ranges_from_the_fermi_level": {"−1.5 to 0 eV": 1.0, "−0.3 to 0 eV": 0.76, "0 to 0.3 eV": 0.65, "0 to 1.5 eV": 0.99}, "shares_at_the_fermi_level_percent": {"Ir 5d": 64, "V 3d": 15, "Co 3d": 12, "the rest": 8}, "states_at_the_fermi_level_per_eV_per_atom_of_its_element": {"V 3d": 0.56, "Co 3d": 0.9, "Ir 5d": 0.53}}, "structure": {"cell": {"a": 3.802, "c": 11.411}, "sites": [["V", "2g", 0, 0, 0.3295], ["Co", "1a", 0, 0, 0], ["Ir", "1c", 0.5, 0.5, 0], ["Ir", "2e", 0, 0.5, 0.5], ["Ir", "2h", 0.5, 0.5, 0.3338], ["Ir", "4i", 0, 0.5, 0.1686]], "relaxed_in": "r²SCAN", "starting_structure": "a calculated one from the Alexandria database"}, "ground_state": {"method": "r²SCAN", "program": "our DFT code", "energy_above_hull_meV_per_atom": 23, "magnetic_order": "antiferromagnetic"}, "notes_on_the_results": {"notes": ["Within 1.5 eV of the Fermi level the density of states, per eV and atom and averaged over about 0.1 eV, is highest (1.40) at +1.45 eV. Within 1.5 eV of the Fermi level it is lowest (0.62) at the Fermi level."]}, "run_times": {"this_property": ["Our DFT code, r²SCAN single point with density of states (24 atoms, 243 k-points, 867-point k-mesh for the density of states, spin-polarised): 52 s on 16 vCPUs (AMD EPYC)."]}}